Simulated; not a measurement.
{"series": "Permittivity and gap: perovskite CaTiO₃ with 2 Sr for Ca in 8 formula units, made neutral, with its cations in a quasi-random order, stress-free", "what_changes": "what makes it neutral", "about": "These values are gathered from the members' own records, and the series may have further members that aren't given here. A pair of members is compared in the methods that have both. The methods disagree on it if two put it in opposite orders, each by more than any stated margin, and it's otherwise too close to tell if one is within that margin. Signs are counted likewise. A percentage is null where the mean size is within the margin. Agreement between methods doesn't show that they're right.", "quantities": [{"quantity": "1000 over the mean static permittivity", "methods_and_checks": ["DFT in VASP at 0 K, in small ordered cells, from structures that the learned potential PET-MAD proposed. Each functional has its own relaxations. A ferroelectric cell's permittivity is that of one frozen domain. So a dopant or strain that makes it more polar can lower it here, and yet raise it at room temperature, by bringing the Curie point nearer. No such permittivity has a check against measurements. Of the checks against measurements that bear on such cells, r²SCAN+rVV10 passed 2 and missed 3, as the members' records say. It missed the check of changes with doping and alloying. A doped cell is one arrangement in one shape of cell, either of which can decide the sign of a change. Undoped CaTiO₃'s permittivity in r²SCAN+rVV10 is about 290 to 590 along its axes, against a measured 170 at room temperature (quoted by Železný and others)."], "members": [{"member": "2 Hf for Ti", "note": "As the cell repeats, its added Sr and Hf atoms form endless rows of sites under 4 Å apart. Its own record lists a doubt."}, {"member": "2 Zr for Ti", "note": "As the cell repeats, its added Sr and Zr atoms form endless rows of sites under 4 Å apart. Its own record lists a doubt."}]}, {"quantity": "the permittivity between fields of ±1 MV/cm along the most polarisable axis", "methods_and_checks": ["DFT in VASP at 0 K, in small ordered cells, from structures that the learned potential PET-MAD proposed. Each functional has its own relaxations. Of the checks against measurements that bear on such cells, r²SCAN+rVV10 passed none and missed 1, as the members' records say. A doped cell is one arrangement in one shape of cell, either of which can decide the sign of a change."], "members": [{"member": "2 Hf for Ti", "note": "As the cell repeats, its added Sr and Hf atoms form endless rows of sites under 4 Å apart. Its own record lists a doubt."}, {"member": "2 Zr for Ti", "note": "As the cell repeats, its added Sr and Zr atoms form endless rows of sites under 4 Å apart. Its own record lists a doubt."}]}, {"quantity": "the gap, in eV", "methods_and_checks": ["DFT in VASP at 0 K, in small ordered cells, from structures that the learned potential PET-MAD proposed. Each functional has its own relaxations, but for the hybrids and any G₀W₀, which are on the r²SCAN+rVV10 structures. Of the checks against measurements that bear on such cells, HSE06 passed 1 and missed none, as the members' records say. A doped cell is one arrangement in one shape of cell, either of which can decide the sign of a change."], "members": [{"member": "2 Hf for Ti", "note": "As the cell repeats, its added Sr and Hf atoms form endless rows of sites under 4 Å apart. Its own record lists a doubt.", "r²SCAN+rVV10": 3.09, "PBEsol": 2.7, "LDA": 2.68, "HSE06": 4.27, "dielectric-dependent hybrid": 4.4}, {"member": "2 Zr for Ti", "note": "As the cell repeats, its added Sr and Zr atoms form endless rows of sites under 4 Å apart. Its own record lists a doubt.", "r²SCAN+rVV10": 3.08, "PBEsol": 2.68, "LDA": 2.67, "HSE06": 4.25, "dielectric-dependent hybrid": 4.37}], "agreement": {"margin": 0.02, "all methods": {"on_each_member's_sign": {"agree": 2, "disagree": 0}, "on_each_pair's_order": {"agree": 0, "disagree": 0, "too_close_to_tell": 1}}, "PBEsol against r²SCAN+rVV10": {"on_each_member's_sign": {"agree": 2, "disagree": 0}, "on_each_pair's_order": {"agree": 0, "disagree": 0, "too_close_to_tell": 1}, "mean_difference": -0.395, "mean_absolute_difference_as_percent_of_the_mean_size": 12.8, "mean_absolute_difference_in_changes_between_members_as_percent_of_their_mean_size": null}, "LDA against r²SCAN+rVV10": {"on_each_member's_sign": {"agree": 2, "disagree": 0}, "on_each_pair's_order": {"agree": 0, "disagree": 0, "too_close_to_tell": 1}, "mean_difference": -0.41, "mean_absolute_difference_as_percent_of_the_mean_size": 13.3, "mean_absolute_difference_in_changes_between_members_as_percent_of_their_mean_size": null}, "HSE06 against r²SCAN+rVV10": {"on_each_member's_sign": {"agree": 2, "disagree": 0}, "on_each_pair's_order": {"agree": 0, "disagree": 0, "too_close_to_tell": 1}, "mean_difference": 1.17, "mean_absolute_difference_as_percent_of_the_mean_size": 38.1, "mean_absolute_difference_in_changes_between_members_as_percent_of_their_mean_size": null}, "dielectric-dependent hybrid against r²SCAN+rVV10": {"on_each_member's_sign": {"agree": 2, "disagree": 0}, "on_each_pair's_order": {"agree": 0, "disagree": 0, "too_close_to_tell": 1}, "mean_difference": 1.3, "mean_absolute_difference_as_percent_of_the_mean_size": 42.1, "mean_absolute_difference_in_changes_between_members_as_percent_of_their_mean_size": null}}}]}